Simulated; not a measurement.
{"formula": "HfCo4Ag", "space_group": "F-43m", "property": "Bader charges", "method": {"name": "r²SCAN, with Bader's analysis of the density", "program": "our DFT code", "known_error": "In our tests on over 100 crystals, our DFT code's and VASP's mean charges of an element differed by 0.01 e in the median, and by about 0.3 e at most, in perchlorates, where our DFT code's match a calculation with all the electrons."}, "notes": ["A Bader charge is not an oxidation state: in a salt it's usually smaller, and in an alloy it also counts how the atoms share the space.", "Our own script averages the atoms' charges, and gives any maximum of the density on a bond between two like atoms of a non-metal or metalloid to those atoms.", "Electrons between the atoms, as in an electride, count as an atom's unless the density has a maximum there.", "The values leave out spin–orbit coupling.", "The remaining notes are on the crystal's structure and ground state.", "r²SCAN puts the magnetic metals Cr, Fe and Co too low in energy beside many of their compounds, so one that has been made can seem unstable, most of all where that element is among its competing phases.", "r²SCAN can give a metal moments that are too large, or that the real one lacks, and can choose the wrong order."], "values": {"mean_charges_e": {"Hf": 1.63, "Co": -0.31, "Ag": -0.39}, "mean_basin_volumes_Å3": {"Hf": 13.1, "Co": 12.5, "Ag": 16.6}}, "structure": {"cell": {"a": 6.829}, "sites": [["Hf", "4a", 0, 0, 0], ["Co", "16e", 0.6257, 0.6257, 0.6257], ["Ag", "4c", 0.25, 0.25, 0.25]], "relaxed_in": "r²SCAN", "starting_structure": "a calculated one from the Alexandria database"}, "ground_state": {"method": "r²SCAN", "program": "our DFT code", "energy_above_hull_meV_per_atom": 90, "magnetic_order": "ferromagnetic"}, "run_times": {"this_property": ["Our DFT code, r²SCAN single point with Bader charges (6 atoms, 10×10×10 k-mesh, spin-polarised): 38 s on 4 vCPUs (AMD EPYC)."]}}